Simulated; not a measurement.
{"formula": "Li2CN2", "space_group": "I4/mmm", "property": "point defect", "of": {"defect": "interstitial Li"}, "method": {"name": "HSE06 supercell at one k-point, with the atoms held where r²SCAN left them after a search in PBEsol, and corrected for its size", "program": "VASP 6.6.1, with our DFT code for the band gap and the permittivities, and pydefect 0.10.1 for the correction"}, "notes": ["Charges from +1 to −1 were calculated, in a supercell of 80 atoms whose images lie 10.3 Å apart. There, at one mean-value k-point, away from Γ, VASP relaxed five defect structures with PBEsol, and then, with r²SCAN, the best at each charge that the defect held. A relaxation stops, often at its first step in the second functional, once it is predicted to gain under 4 meV more in the first or 8 meV in the second, and that gain is counted. One that runs out of steps may have up to 50 meV left. The size correction (after Kumagai and Oba) uses a static permittivity of 4.0 to 7.0 by axis.", "Only its likeliest places were calculated, so a lower one may have been missed. Only the nearest neighbours are listed, so longer bonds may be left out.", "The remaining notes are on the crystal's structure and ground state.", "The gap in r²SCAN is typically 20 to 30% too narrow, by our tests."], "caution": "Some of these results are doubtful; see the notes after them.", "structure": {"cell": {"a": 3.656, "c": 8.705}, "sites": [["Li", "4d", 0, 0.5, 0.25], ["C", "2a", 0, 0, 0], ["N", "4e", 0, 0, 0.141]], "relaxed_in": "r²SCAN", "starting_structure": "a measured one from the Crystallography Open Database"}, "values": {"host_band_gap_eV": 4.89, "stable_charges": [1, 0], "further_charges_may_be_stable": true, "transition_levels": [{"charges": "+1/0", "above_valence_band_eV": null, "below_conduction_band_eV": null}]}, "ground_state": {"method": "r²SCAN", "program": "our DFT code", "energy_above_hull_meV_per_atom": 0, "magnetic_order": "none"}, "notes_on_the_results": {"notes": ["VASP then ran HSE06 on two of the defect's structures and on the perfect cell, with the atoms held. Those are the states that were stable in r²SCAN or might become so, and the hybrid hasn't tested any other charge. The valence-band top is the perfect cell's highest level, moved by r²SCAN's step from its k-point to the true top, and the gap of 4.9 eV is HSE06's by our DFT code.", "As the Fermi level rises through the gap, the defect's charge goes from +1 to 0. (+1/0) isn't settled: at a charge of 0, the study in r²SCAN, with self-interaction taken out, traps its electron, and the hybrid binds it less than that study does, and by under 0.6 eV if at all, on a structure from that study. It isn't known whether the defect can turn negative.", "Counting from the valence-band top, the study from r²SCAN's energies, in the same gap, has (+1/0) at 3.15 eV. That study's energy at a charge of 0 isn't plain r²SCAN's, whose self-interaction tends to spread a carrier. The trapped electron's energy is taken from its orbital, as calculated in the same structure without that carrier. Not all of that study's levels are settled.", "At a charge of +1, it has 5 N at 2.16 to 2.42 Å and 4 Li at 2.38 Å.", "With self-interaction taken out, the study in r²SCAN traps an electron 1.74 eV from the conduction-band bottom, at a charge of 0. Methods can differ by half an eV or more on such a carrier, even on one structure.", "These further numbers aren't settled. A state at a charge of 0 isn't counted, since a carrier is bound less than in r²SCAN with its self-interaction taken out. If it is counted, then by HSE06's own states, at +1 and 0, (+1/0) lies 0.53 eV below the conduction-band bottom.", "No starting structure put a second electron into the first one's distortion, so a state with two may lie lower than any here, which would deepen its level or add one.", "HSE06 often makes so wide a gap too narrow, by a few tenths of an eV or, in the widest, by over 2 eV, so levels may lie further from one edge or both than is given, and one just inside the true gap may be missed.", "The remaining notes are on the crystal's structure and ground state.", "Learned potentials relaxed some other structures of this formula and put them higher, and DFT didn't calculate them, so one may still be lower."], "on_the_method": {"known_error": "This sort of defect wasn't checked systematically, but donors' levels deeper than 0.1 eV were 0.3 eV from measured ones on average, and anion vacancies' 0.5 eV."}}, "run_times": {"this_property": ["Our DFT code, r²SCAN single point (5 atoms, 147 k-points): 4 s on 4 vCPUs (AMD EPYC).", "Our DFT code, HSE06 single point with band energies (5 atoms, 75 k-points, bands at 1 k-point): 4 s on 16 vCPUs (AMD EPYC).", "Our DFT code, r²SCAN single point with band energies (5 atoms, 432 k-points, bands at 4 k-points): 5 s on 4 vCPUs (AMD EPYC).", "Our DFT code, r²SCAN DFPT Γ-point phonons, permittivity and Born charges with their ground state (5 atoms, 147 k-points, further k-points of its own for the field's response): 12 s on 4 vCPUs (AMD EPYC).", "pydefect, finite-size charge corrections, 10 runs: 2 to 4 s each on 4 vCPUs (AMD EPYC), summing to 27 s.", "Its runs, timed or not, include those on the perfect crystal, and the semilocal search for the defect's structures."]}}